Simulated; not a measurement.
{"formula": "YTeO3(NO3)", "space_group": "Cmce", "property": "Seebeck coefficient against doping and temperature", "of": {"carriers": "holes"}, "method": {"name": "Boltzmann equation at a constant relaxation time, on r²SCAN's bands with spin–orbit coupling and without rVV10", "program": "The DFT code and BoltzTraP2 26.3.1", "known_error": "In our only tests with gaps over 1 eV in r²SCAN, on three oxides and TiCoSb, whose gaps reach 2.2 eV, it fell short of all 14 measured coefficients, typically by a third. Our checks add no k-points between the lines that a note describes, so a value can occasionally be off by several times what they show, above all where many bands cross near an edge, as in a supercell."}, "notes": ["Each mass is that of one parabolic band with as many holes and the same conductivity or Seebeck coefficient.", "The values without an axis are for grains of all orientations side by side.", "While one sign of carrier conducts, the coefficient depends on how the relaxation time changes with energy, and not on its length. The second set of values has scattering in proportion to the density of states, which in doped crystals missed measurements by more, nearly always falling short, and sometimes had the wrong sign.", "Doping only moves the Fermi level in the static crystal's bands, which is crude at 10²¹ per cm³. Phonon drag and polarons are left out, and whether the crystal can be so doped or so heated isn't calculated.", "The remaining notes are on the crystal's structure and ground state.", "The gap in r²SCAN+rVV10 is typically 20 to 30% too narrow, by our tests."], "caution": "Some of these results are doubtful; see the notes after them.", "values": {"net_doping_per_cm3": [1e+18, 1e+19, 1e+20, 1e+21], "seebeck_coefficient_microvolt_per_K": {"300 K": [646, 448, 254, 86], "600 K": [737, 539, 342, 155], "900 K": [784, 585, 388, 193]}, "seebeck_coefficient_with_scattering_by_density_of_states_microvolt_per_K": {"300 K": [586, 389, 196, 28], "600 K": [682, 484, 287, 104], "900 K": [757, 559, 362, 179]}, "seebeck_coefficient_by_axis_microvolt_per_K": {"a": {"300 K": [641, 443, 249, 81], "600 K": [738, 539, 342, 159], "900 K": [790, 592, 394, 202]}, "b": {"300 K": [645, 448, 256, 108], "600 K": [753, 555, 359, 175], "900 K": [797, 598, 400, 205]}, "c": {"300 K": [651, 453, 258, 80], "600 K": [727, 529, 331, 138], "900 K": [768, 570, 371, 174]}}, "conductivity_over_relaxation_time_1e18_per_ohm_m_s": {"300 K": [0.0072, 0.071, 0.69, 5.1], "600 K": [0.0042, 0.042, 0.41, 3.3], "900 K": [0.0027, 0.027, 0.27, 2.3]}, "conductivity_over_relaxation_time_by_axis_1e18_per_ohm_m_s": {"a": {"300 K": [0.0092, 0.091, 0.88, 6.1], "600 K": [0.0052, 0.052, 0.51, 4.0], "900 K": [0.0034, 0.034, 0.34, 2.9]}, "b": {"300 K": [0.0043, 0.042, 0.41, 3.1], "600 K": [0.0027, 0.027, 0.26, 2.2], "900 K": [0.0019, 0.019, 0.18, 1.7]}, "c": {"300 K": [0.0081, 0.08, 0.79, 6.0], "600 K": [0.0046, 0.046, 0.45, 3.5], "900 K": [0.0028, 0.028, 0.28, 2.3]}}, "fermi_level_below_the_valence_band_top_eV": {"300 K": [-0.13, -0.07, -0.01, 0.08], "600 K": [-0.34, -0.22, -0.1, 0.04], "900 K": [-0.57, -0.39, -0.21, -0.02]}, "conductivity_mass_in_electron_masses": {"300 K": [3.9, 3.9, 4.1, 5.6], "600 K": [6.8, 6.8, 6.9, 8.6], "900 K": [10, 10, 11, 12]}, "seebeck_mass_in_electron_masses": {"300 K": [3.2, 3.2, 3.2, 3.0], "600 K": [3.3, 3.3, 3.3, 3.2], "900 K": [3.2, 3.2, 3.1, 3.0]}, "highest_power_factor_over_relaxation_time_1e10_W_per_m_K2_s": {"300 K": 5.4, "600 K": 8.1, "900 K": 8.6}, "doping_at_that_power_factor_per_cm3": {"300 K": 3e+20, "600 K": 7e+20, "900 K": 1e+21}, "seebeck_coefficient_at_that_power_factor_microvolt_per_K": {"300 K": 167, "600 K": 184, "900 K": 193}, "gap_of_these_bands_eV": 3.15}, "structure": {"cell": {"a": 7.671, "b": 15.312, "c": 8.726}, "sites": [["Y", "8f", 0, 0.227, 0.0066], ["N", "8f", 0, 0.1015, 0.2616], ["Te", "8e", 0.25, 0.3952, 0.25], ["O", "8f", 0, 0.053, 0.3714], ["O", "8f", 0, 0.0761, 0.1249], ["O", "8f", 0, 0.1335, 0.8044], ["O", "8f", 0, 0.1859, 0.2783], ["O", "16g", 0.219, 0.1817, 0.5819]], "relaxed_in": "r²SCAN+rVV10", "starting_structure": "a calculated one from the Open Quantum Materials Database"}, "ground_state": {"method": "r²SCAN+rVV10", "program": "dft", "energy_above_hull_meV_per_atom": 20, "magnetic_order": "none"}, "notes_on_the_results": {"notes": ["The bands have a gap of 3.15 eV, against a gap of 3.15 eV without spin–orbit coupling.", "Within 0.3 eV of their top, the valence bands have maxima at the zone-boundary point k = (0, 1, 0) (one valley), at the zone-boundary point k = (0, 0, 0.5) (one valley, 0.20 eV lower), at the zone-boundary point k = (0.5, 0.5, 0.5) (one valley, 0.20 eV lower), at a point near k = (0, 0.4, 0.5) (2 valleys, 0.22 eV lower) and further off at other points. Here k is in the reciprocal axes of the conventional cell. Valleys with a barrier of under 15 meV between them count as one. Where two bands cross, the interpolation can make the crossing look like a valley.", "The sums count the calculated bands' states within 1.2 eV of the band edges, with BoltzTraP2's limit on the Fermi function's argument (fd._FD_XMAX) set to 60. For the second set, our script finds the mean squared velocity at each energy in bins of 0.005 meV, on up to eight randomly shifted k-meshes.", "BoltzTraP2 interpolated the bands from 147 k-points that symmetry leaves distinct, and misses further points near the edges by about 1 meV. The crystal's lattice planes lie up to 8.7 Å apart, so each k-point near a band edge was put on a line of 12 across the zone, at right angles to those planes. As a check, the sums were repeated with lines of half as many, and with a Fourier series that is smoother from one line to the next, each time with other random shifts. That changes the given tables of Seebeck coefficients and conductivities by 2% or less, with a coefficient's size taken as at least 86 μV/K and at most 500.", "The highest power factor is sought among the dopings of 10¹⁷ to 10²¹ per cm³ that give the coefficient the carriers' own sign, and leave the Fermi level within 0.5 eV of the gap. At 900 K it is still rising at one of those limits."]}, "run_times": {"this_property": ["r²SCAN single point (36 atoms, 3×3×3 k-mesh): 18 s on 4 vCPUs (AMD EPYC).", "r²SCAN single point (36 atoms, 90 k-points): 21 s on 16 vCPUs (AMD EPYC).", "r²SCAN single point with band energies (36 atoms, 3×3×3 k-mesh, bands at 50 k-points): 17 s on 16 vCPUs (AMD EPYC).", "r²SCAN single point with band energies (36 atoms, 3×3×3 k-mesh, bands at 4 k-points): 17 s on 4 vCPUs (AMD EPYC).", "r²SCAN+SOC single point with band energies, 2 runs (36 atoms, 3×3×3 k-mesh): 47 s (bands at 24 k-points) and 79 s (bands at 38 k-points) on 16 vCPUs (Intel Xeon).", "r²SCAN+SOC single point with band energies (36 atoms, 3×3×3 k-mesh, bands at 115 k-points): 4.2 min on 16 vCPUs (Intel Xeon).", "BoltzTraP2, band interpolation and Boltzmann transport, 3 runs (36 atoms, 16 bands): from 13 s to 18 s (both of those: 147 irreducible k-points) on 4 vCPUs (Intel Xeon), summing to 47 s.", "BoltzTraP2, band interpolation and search for valleys (36 atoms, 16 bands, 38 irreducible k-points): 1 s on 4 vCPUs (AMD EPYC).", "Together these used 2.0 vCPU-hours."]}}